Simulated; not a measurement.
{"formula": "MgSe", "space_group": "I4/m", "property": "refractive index and optical absorption", "method": {"name": "r²SCAN+rVV10 by independent particles, moved to HSE06's gap, without excitons, local fields, phonons or spin–orbit coupling", "program": "dft", "known_error": "In our tests on 54 crystals with direct gaps over 1.2 eV, it missed the refractive index measured below the gap by 3% on average, while Abbe numbers were about a quarter too high, and absorption near the edge was often only half the measured."}, "notes": ["The onsets share the error of HSE06's gap. In our tests on 150 semiconductors to which it gave 1 to 4 eV, HSE06 missed the measured gap by 0.3 eV on average, and was up to about 1 eV too narrow in ionic ones.", "The remaining notes are on the crystal's structure and ground state.", "The gap in r²SCAN+rVV10 is typically 20 to 30% too narrow, by our tests."], "caution": "Some of these results are doubtful; see the notes after them.", "structure": {"cell": {"a": 10.734, "c": 4.245}, "sites": [["Mg", "8h", 0.1311, 0.2955, 0], ["Se", "8h", 0.1036, 0.7209, 0]], "relaxed_in": "r²SCAN+rVV10", "starting_structure": "a calculated one from the Alexandria database"}, "values": {"refractive_index_at_long_wavelengths": 1.96, "electronic_permittivity": 3.82, "refractive_index_at_589_nm": 2.03, "birefringence_at_long_wavelengths": 0.003, "birefringence_at_589_nm": 0.004, "abbe_number": 19, "onset_of_direct_absorption_at_1_per_μm_eV": 3.84, "onset_above_band_gap_eV": 0.1, "onset_of_direct_absorption_at_10_per_μm_eV": 4.78, "direct_absorption_at_589_nm_per_μm": 0, "efficiency_of_an_ideal_solar_cell_0.5_μm_thick_by_direct_absorption_percent": 0.2}, "measured": ["Measured on MgSe (rock salt, Fm-3m): electronic permittivity 5.9.", "Measured on MgSe (rock-salt, Fm-3m): electronic permittivity 5.95.", "Measured on MgSe (phase not stated): refractive index 2.44 (at 589 nm).", "Measured on MgSe (phase not stated): refractive index 2.42 (at 589 nm)."], "ground_state": {"method": "r²SCAN+rVV10", "program": "dft", "energy_above_hull_meV_per_atom": 129, "magnetic_order": "none"}, "notes_on_the_results": {"notes": ["Every transition is moved up by 0.42 eV, which makes the least direct gap 3.75 eV, as in HSE06. That is also its band gap.", "The transition across r²SCAN+rVV10's least direct gap, at Γ, is allowed: its Kane energy 2|p|²/m is 3.20 eV, as a mean over polarisations (0.00 across c and 9.6 along c).", "Some polarisation reaches 1 per μm at 3.76 eV, and at 4.04 eV all of them do, a spread of 0.28 eV. By axis, it is first reached at 4.04 eV across c and 3.76 eV along c.", "Up to 11 eV, the mean ε₂, smoothed by 0.1 eV, has a peak of 7.5 at 6.4 eV.", "Spin–orbit coupling, which is left out, narrows the band gap by 0.06 eV, and may move the onsets by as much.", "The remaining notes are on the crystal's structure and ground state.", "The crystal lies 129 meV per atom above another structure of this formula, a measured one (COD 9008673) in space group Fm-3m."]}, "run_times": {"this_property": ["HSE06 single point with band energies (8 atoms, 24 k-points, bands at 2 k-points): 14 s on 16 vCPUs (AMD EPYC).", "r²SCAN+rVV10 single point with independent-particle optics (8 atoms, 81 k-points, 96 bands, k·p interpolation between the k-points): 25 s on 4 vCPUs (AMD EPYC).", "r²SCAN+rVV10 single point with independent-particle optics (8 atoms, 81 k-points, 1 k-point for the optics, 19 empty bands): 16 s on 4 vCPUs (AMD EPYC).", "Together these used 6.5 vCPU-minutes."]}}